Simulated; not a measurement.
{"formula": "Tl2Te3", "space_group": "C2/c", "property": "band gap under pressure", "method": {"name": "r²SCAN+rVV10, from cells of slightly less and more volume with the shape and atoms relaxed, at 0 K", "program": "dft", "known_error": "In our tests of r²SCAN on nine mostly stiff crystals without moments, the gap's dE/d ln V was on average 1.0 eV from the measured one and its dE/dP 7 meV per GPa, though a soft crystal's error per GPa can be many times that."}, "notes": ["The slopes leave out spin–orbit coupling, which can change them.", "The remaining notes are on the crystal's structure and ground state.", "Without spin–orbit coupling, a narrow gap in r²SCAN+rVV10 of a compound of Sb, Te, Hg or Tl can be too wide as well as too narrow.", "With spin–orbit coupling a gap in r²SCAN+rVV10 is usually too narrow, so it needn't be nearer the real one than the gap without."], "caution": "The crystal's structure or ground state is in some doubt; see the notes after the results.", "structure": {"cell": {"a": 13.274, "b": 6.563, "c": 7.997, "beta": 106.7}, "sites": [["Tl", "8f", 0.107, 0.1559, 0.4493], ["Te", "4e", 0, 0.6389, 0.25], ["Te", "8f", 0.1822, 0.3557, 0.0786]], "relaxed_in": "r²SCAN+rVV10", "starting_structure": "a calculated one from the Materials Project"}, "values": {"gap_slope_with_pressure_meV_per_GPa": -145, "gap_slope_with_log_volume_eV": 3.71, "least_direct_gap_slope_with_log_volume_eV": 1.54, "hydrostatic_bulk_modulus_GPa": 25.6}, "ground_state": {"method": "r²SCAN+rVV10", "program": "dft", "energy_above_hull_meV_per_atom": 0, "band_gap_eV": 0.7, "band_gap_with_spin_orbit_eV": 0.5, "magnetic_order": "none"}, "notes_on_the_results": {"notes": ["With 2% less and more volume (steps of 0.02 in ln V), and the shape and atoms relaxed, the pressure changes by +0.54 and −0.49 GPa, which is a bulk modulus of 25.6 GPa. Each 1% of volume changes a by 0.33%, b by 0.23% and c by 0.40%, and the angles too.", "The r²SCAN+rVV10 gap changes by −75 meV when squeezed and by +74 meV when stretched, so dE/d ln V is 3.71 eV and dE/dP is −144.7 meV per GPa.", "The least direct gap changes by −31 meV when squeezed and by +31 meV when stretched, so its dE/d ln V is 1.54 eV and its dE/dP is −60.1 meV per GPa.", "The remaining notes are on the crystal's structure and ground state.", "Only estimates put some other structures of this formula higher, so one may still be lower. They rest partly on a stored DFT result in the DFT code's r²SCAN, shifted by a fit to the scale of the DFT code's r²SCAN+rVV10, and partly on a structure that a learned potential relaxed, and DFT didn't."]}, "run_times": {"this_property": ["r²SCAN+rVV10 relaxation in a fixed cell, 9 runs (10 atoms, 120 k-points): from 11 s (1 step) to 25 s (5 steps) on 16 vCPUs (AMD EPYC), summing to 2.6 min.", "r²SCAN+rVV10 single point with band energies, 3 runs (10 atoms, 72 k-points, bands at 54 k-points): 10 to 11 s each on 16 vCPUs (AMD EPYC), summing to 31 s.", "Together these used 50 vCPU-minutes."]}}